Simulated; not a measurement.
{"property": "capture of carriers at a defect's level", "host": "silicon", "formula": "Si", "space_group": "Fd-3m", "defect": "As on a site of Si next to an interstitial Si", "symbol": "As_Si–Si_i", "level": "(0/-1)", "series": ["Capture at the levels of As_Si–Si_i in silicon", "Capture at the (0/-1) level of As_Si in silicon, alone and with a neighbouring defect", "Capture at the (0/-1) level of Si_i in silicon, alone and with a neighbouring defect"], "method": "Every value is calculated by DFT, and not measured, in our plane-wave PAW DFT code. Each is under its method's name: the screened hybrid HSE06; DD-r²SCAN, which is r²SCAN with a share of 1/ε∞ = 0.089 of unscreened exact exchange; the middle-range hybrid HISS; or plain r²SCAN, whose gap is too narrow. The cell has 216 sites, on r²SCAN's lattice, with a shifted 2×2×2 k-mesh and smooth cutoffs centred on 300 eV (HSE06 and HISS) and 390 eV (DD-r²SCAN and r²SCAN). Each charge's start came from a search of many sites, shapes and spins in r²SCAN and HSE06, on an earlier build. HSE06 relaxed those starts. To find two states that a downhill path joins, one charge's structure is then given the other charge and relaxed. Each method relaxed both states at those spins, and followed each along the line through the minima, with closed shells kept unpolarised. Lower electronic states were searched for at both minima's structures, and not at the other points. The points take a looser SCF tolerance than the default, which moved a test's energy by under 0.2 meV. Where the carrier leaves its orbital on the defect, the difference of the two curves is extended as a straight line. Levels have Kumagai and Oba's correction (Phys. Rev. B 89, 195205), and count from that method's own band edges. Cross-sections follow Alkauskas, Yan and Van de Walle (Phys. Rev. B 90, 075202), on each method's anharmonic curves. All take HSE06's electron–phonon coupling with the bands within 26 meV of the edge, uncorrected for the cell's charge, and a point charge's Sommerfeld factor at HSE06's harmonic mean mass. That analysis is by our own code. There is no spin–orbit coupling, dispersion term, vibrational entropy or narrowing of the gap by vibrations.", "lab_check": {"result": "This kind missed most of the marks that were set before it was compared with measurements. Only its levels passed. The figures are HSE06's, mostly for Si, Ge and GaN, and no gate oxide or silicon nitride was checked.", "levels": "Passed in HSE06 and DD-r²SCAN, and missed in the other two. 55 of 57 were found, and missed by 0.13 eV on average (10% of the gap), and by up to 0.67. DD-r²SCAN's missed by 0.13, HISS's by 0.18 and r²SCAN's by 0.28. Differences within a host missed by 0.14 eV, which is 90% of their mean size, though those over 0.2 eV had the right sign in 93% of pairs. The only three in oxides (Ga₂O₃ and ZnO) were all about 0.4 eV too shallow (34 to 71% of their depth). HSE06's gaps of GaN and AlN are 8% too narrow, and the other hybrids' 5 to 16% too wide. Oxides' gaps may be further off.", "relaxation_energies": "Missed. 20 were too large by 0.17 eV on average (53% of the measured mean), as an offset and not a factor, and the other hybrids' were larger still. In GaN about 0.07 eV of that comes from how the measured ones are defined. Changes within a host were good to 28%, and those over 0.1 eV had the right sign in 96% of pairs. Ten phonon energies were 37% too low, largely as they leave out the ions beyond the cell.", "light": "Missed. All 16 energies were too low, by 0.45 eV on average (17%; DD-r²SCAN's missed by 12% and HISS's by 11%) and by up to 1.3 in ZnO, though changes over 0.2 eV within a host all had the right sign. Ten widths in GaN were within 11% on average, but their order was unreliable.", "cross_sections": "Missed badly. 30 of 44 got a value. The 16 that release under three times their relaxation energy were off by a median factor of 10, and by up to 10⁵. The other 14 were off by a median factor of about 6,000, and by up to 10¹⁰ or more, nearly all too low, as were all 7 at attractive centres.", "barriers": "Missed. The cross-sections' own had a value for only 11, which missed by 0.02 eV on average, or as much as their size. Of the 16 classical barriers on the curves, 8 were under 0.1 eV, and the rest were 0.12 to 2.3 eV. So a high barrier or a small cross-section here doesn't show that the real capture is slow."}, "known_error": "A random sample, of 69 levels of 25 defects, was repeated in HSE06 in a cell about twice as large, at one k-point. In gaps over 2 eV the levels moved by 0.3% of the gap on average, the relaxation energies by 1.5% of their mean and the barriers by 5% of theirs. In narrower gaps those were 1.3%, 7% and 27%, the last mostly in a few cases. Cross-sections typically moved under twofold, but at worst by over 10⁵ (in Ge). By the later, fuller set of those repeats, about one in nine distances between the minima, and one in seven Huang–Rhys factors, moved by 10% or more. Searching 26 crossings in all coordinates changed their barriers by about 20% of their mean, and lowered 5 by over 0.1 eV. In a small cell, VASP's HSE06 repeated 172 sums of the two relaxation energies to 0.3% of their mean in the wider gaps, and to 0.5% in the narrower. In one more it ended in another electronic state, and was 55% higher. A barrier that rests on an extended curve is rough. Searching 61 defects again, with three times the random moves, found a lower state at 7 of their 183 stable charges (4%).", "definitions": "Q is the mass-weighted distance along the straight line from the higher charge's minimum (x = 0) to the lower's (x = 1). A charge's relaxation energy is its energy at the other's structure above its own minimum. Its phonon energy is from the cell's curvature along Q about that minimum, and its Huang–Rhys factor counts the phonons in its relaxation. A barrier on the curves is the least classical energy at which the two states meet, with the carrier at its band's edge. Tunnelling or a crossing off the line can make a real activation energy far lower, and a repulsive centre's field adds to it. Marcus's is (released − λ)²/4λ, for the mean relaxation energy λ, where the two are within twofold. A capture is inverted if it releases more than the final charge's relaxation energy. Light's energies are vertical ones, between the level and that band's edge. They're given where they lie in the gap and both charges keep the carrier on the defect, and don't show that it glows. A width is at half height, for a Gaussian. It takes one vibration along the line for all those in the cell, and so is narrower than they would give wherever soft and stiff ones both take part. A cross-section is for direct capture by many phonons alone, into one final structure, and is the coefficient over √(3kT/m), with the density-of-states mass. It leaves out capture through excited or hydrogen-like states, other vibrations, Auger capture and light, so a real one can be far larger. The carrier is taken to be in its band, though many oxides trap holes by themselves. A host's atom between the sites, with an empty site beside it, has sometimes just swung aside by about 1 Å, with its bonds whole. A small v is a vacancy.", "notes_with_values_in_HSE06_unless_they_name_another_method": ["Some of these results are doubtful; see the notes after them."], "band_gap_eV": {"HSE06": 1.14, "DD-r²SCAN": 1.15, "HISS": 1.42, "r²SCAN": 0.77}, "level_above_valence_band_eV": {"HSE06": 0.8, "DD-r²SCAN": 0.76, "HISS": 1.03, "r²SCAN": 0.52}, "distance_between_the_minima_u½Å": {"HSE06": 5.63, "DD-r²SCAN": 5.57, "HISS": 5.45, "r²SCAN": 5.61}, "longest_move_of_an_atom_Å": {"HSE06": 0.61, "DD-r²SCAN": 0.61, "HISS": 0.6, "r²SCAN": 0.61}, "states": [{"charge": 0, "net_spin_μB": 1, "structure_in_HSE06": "One As lies between the sites, with 5 Si at 2.27 to 2.82 Å. Of the host's other atoms, these have drawn apart: Si–Si from 2.36 to 3.86 Å.", "relaxation_energy_eV": {"HSE06": 0.15, "DD-r²SCAN": 0.12, "HISS": 0.16, "r²SCAN": 0.1}, "phonon_energy_meV": {"HSE06": 10, "DD-r²SCAN": 10, "HISS": 11, "r²SCAN": 10}, "Huang_Rhys_factor": {"HSE06": 15.0, "DD-r²SCAN": 12.0, "HISS": 15.0, "r²SCAN": 11.0}}, {"charge": -1, "net_spin_μB": 0, "structure_in_HSE06": "One As lies between the sites, with 6 Si at 2.26 to 2.91 Å. Of the host's other atoms, these have drawn apart: Si–Si from 2.36 to 3.81 Å.", "relaxation_energy_eV": {"HSE06": 0.11, "DD-r²SCAN": 0.12, "HISS": 0.12, "r²SCAN": 0.11}, "phonon_energy_meV": {"HSE06": 9, "DD-r²SCAN": 10, "HISS": 10, "r²SCAN": 10}, "Huang_Rhys_factor": {"HSE06": 11.0, "DD-r²SCAN": 12.0, "HISS": 12.0, "r²SCAN": 11.0}}], "electron_capture": {"reaction": "As_Si–Si_i(0) + e⁻ → As_Si–Si_i(-1)", "centre": "neutral", "energy_released_eV": {"HSE06": 0.34, "DD-r²SCAN": 0.39, "HISS": 0.39, "r²SCAN": 0.25}, "barrier_on_the_curves_eV": {"HSE06": "not found, as the level stops moving", "DD-r²SCAN": "not found, as the level stops moving", "HISS": "not found, as the level stops moving", "r²SCAN": "not found, as the level stops moving"}, "Marcus's_barrier_eV": {"HSE06": 0.08, "DD-r²SCAN": 0.14, "HISS": 0.11, "r²SCAN": 0.05}, "emitted_light_eV": {"HSE06": 0.23, "DD-r²SCAN": 0.27, "HISS": 0.27, "r²SCAN": 0.14}, "absorbed_light_that_frees_the_carrier_eV": {"HSE06": 0.49, "DD-r²SCAN": 0.51, "HISS": 0.55, "r²SCAN": 0.35}, "no_cross_section": "No usable electron–phonon coupling was obtained."}, "hole_capture": {"reaction": "As_Si–Si_i(-1) + h⁺ → As_Si–Si_i(0)", "centre": "attractive", "energy_released_eV": {"HSE06": 0.8, "DD-r²SCAN": 0.76, "HISS": 1.03, "r²SCAN": 0.52}, "barrier_on_the_curves_eV": {"HSE06": "not found, as the level stops moving", "DD-r²SCAN": "not found, as the level stops moving", "HISS": "not found, as the level stops moving", "r²SCAN": "not found, as the level stops moving"}, "Marcus's_barrier_eV": {"HSE06": 0.88, "DD-r²SCAN": 0.85, "HISS": 1.36, "r²SCAN": 0.42}, "emitted_light_eV": {"HSE06": 0.65, "DD-r²SCAN": 0.64, "HISS": 0.86, "r²SCAN": 0.42}, "its_width_at_0_K_eV": {"HISS": 0.02}, "absorbed_light_that_frees_the_carrier_eV": {"HSE06": 0.91, "DD-r²SCAN": 0.88, "HISS": 1.15, "r²SCAN": 0.63}, "no_cross_section": "The curves give none."}, "agreement_between_methods": {"the_level_lies": {"in the gap's upper half": "HSE06, DD-r²SCAN, HISS and r²SCAN"}, "the_electron's_capture_is": {"inverted": "HSE06, DD-r²SCAN, HISS and r²SCAN"}, "the_hole's_capture_is": {"inverted": "HSE06, DD-r²SCAN, HISS and r²SCAN"}, "range_of_λ_among_the_hybrids_as_percent_of_its_mean": 18}, "atoms_in_HSE06": {"orbital_that_takes_the_carrier": "By Löwdin's projections at x = 0.5 and one k-point, which can make like atoms differ, it has 43% on As1 (mostly p), 6% on Si1 (mostly p) and 5% on Si10 (mostly p), and 7% on the half of the atoms that is furthest from the defect.", "bonds_and_near_distances_that_change_most_Å_from_0_to_-1": ["Si5–As1 2.823 → 2.632", "Si3–As1 2.719 → 2.634", "Si1–Si4 2.368 → 2.308", "Si8–Si3 2.384 → 2.353", "Si2–Si9 2.316 → 2.293", "Si6–Si4 2.385 → 2.363"], "columns": "atom | place at x = 0, in Å from the defect's middle | move to x = 1, in Å | moments at x = 0 and 1, in μB", "nearest_atoms": ["As1 | 0.00 0.00 0.00 | -0.20 -0.35 0.46 | 0.37 0.00", "Si1 | 0.07 -1.60 -1.60 | -0.03 0.14 0.11 | 0.07 0.00", "Si2 | -2.05 0.68 0.68 | -0.10 0.07 0.01 | 0.03 0.00", "Si3 | -0.44 1.90 1.90 | 0.01 -0.02 -0.06 | 0.03 0.00", "Si4 | 1.15 0.27 -2.56 | -0.04 0.02 0.01 | 0.04 0.00", "Si5 | 1.15 -2.56 0.27 | 0.03 -0.02 -0.03 | 0.04 0.00", "Si6 | 2.33 1.66 -1.03 | -0.03 -0.03 0.01 | 0.02 0.00", "Si7 | 2.33 -1.03 1.66 | 0.02 -0.03 -0.01 | 0.02 0.00", "Si8 | 0.97 3.05 0.36 | -0.01 0.00 -0.02 | 0.02 0.00", "Si9 | -3.16 1.77 -1.04 | 0.00 0.02 -0.05 | 0.02 0.00", "Si10 | 2.50 -3.88 -1.07 | 0.03 -0.02 -0.01 | 0.03 0.00"]}, "curves_in_HSE06": {"columns": "x | Q in u½Å | the cell's energy in eV above its own minimum, of As_Si–Si_i(0) | of As_Si–Si_i(-1). Brackets mark a point that the curve leaves out, as one charge's electrons are changing their state there or before it, and a dash one that wasn't obtained.", "points": ["-1.67 | -9.42 | 2.648 | –", "-1.32 | -7.44 | 1.441 | –", "-0.98 | -5.49 | 0.681 | (0.638)", "-0.49 | -2.75 | 0.131 | 0.200", "0.00 | 0.00 | 0.000 | 0.107", "0.17 | 0.94 | 0.010 | 0.092", "0.33 | 1.88 | 0.035 | 0.073", "0.50 | 2.81 | 0.068 | 0.051", "0.67 | 3.75 | 0.104 | 0.027", "0.83 | 4.69 | 0.133 | 0.008", "1.00 | 5.63 | 0.151 | 0.000", "1.49 | 8.38 | 0.203 | 0.110", "1.98 | 11.12 | (0.502) | 0.542", "2.46 | 13.87 | – | 1.408", "2.90 | 16.31 | – | 2.702"]}, "host_crystal": {"primitive_cell_Å": ["0.0000 2.7221 -2.7221", "-2.7221 -2.7221 0.0000", "0.0000 2.7221 2.7221"], "supercell_matrix": [[-3, -6, -3], [-3, 0, 3], [-3, 0, -3]], "nearest_image_Å": 16.3, "means_over_directions_in_HSE06": {"optical_permittivity": 11.22, "static_permittivity": 11.2}, "masses_of_one_band_and_valley_in_HSE06": {"electron": {"density_of_states": 0.32, "harmonic_mean": 0.26}, "hole": {"density_of_states": 0.57, "harmonic_mean": 0.22}}}, "notes_on_the_results": {"notes_with_values_in_HSE06_unless_they_name_another_method": ["In As_Si–Si_i(0), As has left its site.", "In As_Si–Si_i(-1), As has left its site.", "In HSE06, DD-r²SCAN, HISS and r²SCAN the level stops moving along the line before it reaches the conduction band. An excited state, which an extended curve may follow, or other motions could still take it there, so this doesn't show that electrons are captured slowly.", "In HSE06, DD-r²SCAN, HISS and r²SCAN the level stops moving along the line before it reaches the valence band. An excited state, which an extended curve may follow, or other motions could still take it there, so this doesn't show that holes are captured slowly.", "In HSE06, DD-r²SCAN and r²SCAN an atom moves by over 0.6 Å, so one straight vibration describes the change only roughly."]}, "run_times": ["HSE06 relaxation and search for lower electronic states in our DFT code, 3 runs (217 atoms): 36 to 45 s each on one H100.", "HSE06 in our DFT code: both charges' relaxations, the points of both curves, and the searches for lower electronic states (217 atoms): 304 s on one H100.", "HSE06 relaxation of the perfect supercell, and band edges in the primitive cell, in our DFT code (216 atoms): 23 s on one H200.", "HSE06 electron–phonon couplings with the band edges in our DFT code (217 atoms): 216 s on one H100.", "DD-r²SCAN in our DFT code: both charges' relaxations, the points of both curves, and the searches for lower electronic states (217 atoms): 576 s on one H100.", "DD-r²SCAN relaxation of the perfect supercell, and band edges in the primitive cell, in our DFT code (216 atoms): 20 s on one H200.", "HISS in our DFT code: both charges' relaxations, the points of both curves, and the searches for lower electronic states (217 atoms): 340 s on one H100.", "HISS relaxation of the perfect supercell, and band edges in the primitive cell, in our DFT code (216 atoms): 29 s on one H100.", "r²SCAN in our DFT code: both charges' relaxations, the points of both curves, and the searches for lower electronic states (217 atoms): 4,027 s on 32 vCPUs (Intel Xeon 6975P-C).", "r²SCAN relaxation of the perfect supercell, and band edges in the primitive cell, in our DFT code (216 atoms): 44 s on 32 vCPUs (AMD EPYC)."]}